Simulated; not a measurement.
{"formula": "Sr3PdAg", "space_group": "P2_1/c", "property": "orbital make-up of the electronic states", "method": {"name": "r²SCAN, with Löwdin's projections of the states", "program": "our DFT code", "known_error": "In our tests on 61 crystals, our DFT code and VASP agreed within 0.05 eV on a centre and 1 point on a share nine times in ten, but another choice of orbitals often changes a share by 10 to 60% of itself, and typically moves a centre by 0.1 eV, or by 0.3 for an early metal's d and 0.7 for a metal's p."}, "notes": ["Our DFT code projects the states on free atoms' orbitals, made orthogonal by Löwdin's method, and our own script averages over energy, so counts and shares are approximate.", "A shell's centre is the mean energy of the middle 80% of its filled states, over all its element's atoms, and its marks are the means around their 10% and 90% points. Its count includes its share of the bonds, so a formally empty shell has one too.", "Energies are from the Fermi level, and states are counted down to −12 eV. A shell may have gaps between its marks, so its centre is a mean and needn't be a level. Weight in a distant band can pull a mark far out, and the centre too.", "Densities of states are of both spins, and are converged to about 5%, except beside narrow peaks and in dips. Those at the Fermi level are averaged over about 0.1 eV, so beside a steep edge they take in its tail.", "The rest of the states lies in shells that aren't named, such as most elements' outer s, or in no orbital, as between the atoms. Most metals' empty p shells aren't projected on, so their neighbours' counts and shares take in part of that weight.", "The empty d shell of Sr is projected on for the shares, and not for the counts.", "The d shell of Sr is wide enough to take in part of the neighbours' states, so its weight at the Fermi level can be too high."], "structure": {"cell": {"a": 9.903, "b": 8.025, "c": 9.187, "beta": 107.95}, "sites": [["Sr", "4e", 0.0693, 0.0013, 0.2205], ["Sr", "4e", 0.3079, 0.166, 0.6199], ["Sr", "4e", 0.3565, 0.6931, 0.5215], ["Pd", "4e", 0.4087, 0.0244, 0.3463], ["Ag", "4e", 0.0468, 0.6665, 0.0234]], "relaxed_in": "r²SCAN", "starting_structure": "a calculated one from the Alexandria database"}, "values": {"filled_shells": {"Pd 4d": {"electrons_per_atom": 9.7, "centre_eV": -2.65, "lower_mark_eV": -3.2, "upper_mark_eV": -2.1}, "Ag 4d": {"electrons_per_atom": 9.9, "centre_eV": -5.15, "lower_mark_eV": -5.6, "upper_mark_eV": -4.8}}, "states_at_the_fermi_level_per_eV_per_atom": 0.57, "mean_states_per_eV_per_atom_in_ranges_from_the_fermi_level": {"−1.5 to 0 eV": 0.43, "−0.3 to 0 eV": 0.51, "0 to 0.3 eV": 0.62, "0 to 1.5 eV": 0.89}, "shares_at_the_fermi_level_percent": {"Sr 4d": 62, "Pd 4d": 3, "Ag 4d": 1, "the rest": 34}, "states_at_the_fermi_level_per_eV_per_atom_of_its_element": {"Sr 4d": 0.59, "Pd 4d": 0.088, "Ag 4d": 0.024}}, "ground_state": {"method": "r²SCAN", "program": "our DFT code", "energy_above_hull_meV_per_atom": 36, "magnetic_order": "none"}, "notes_on_the_results": {"notes": ["Within 1.5 eV of the Fermi level the density of states, per eV and atom and averaged over about 0.1 eV, is highest (1.13) at +1.40 eV. Within 1.5 eV of the Fermi level it is lowest (0.28) at −1.30 eV."]}, "run_times": {"this_property": ["Our DFT code, r²SCAN single point with density of states, 2 runs (20 atoms, 80 k-points, 448-point k-mesh for the density of states): 78 s to 4.7 min each on 16 vCPUs.", "Of these, the runs added for the analysis of the shells (methods run: r²SCAN) used 21 vCPU-minutes.", "Of these, the runs added for the analysis of the Fermi level (methods run: r²SCAN) used 74 vCPU-minutes.", "A calculation may also rest on runs that weren't added for it."]}}